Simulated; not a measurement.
{"formula": "Er2HfS5", "space_group": "Pnma", "property": "electronic permittivity and Born charges", "method": {"name": "HSE06 perturbation theory, with the ions held, on the structure from r²SCAN", "program": "our DFT code", "known_error": "In our tests of HSE06 on 19 crystals without moments, the electronic permittivity was typically 2% from the measured one, and at worst 35% too low, but no tested crystal had 4f in the core."}, "notes": ["The structure's stability wasn't tested in HSE06.", "The values leave out spin–orbit coupling.", "The remaining notes are on the crystal's structure and ground state.", "Er is calculated as trivalent, with its 4f electrons held in the core, so their moment and levels are left out. Its PAW file is pslibrary's, regenerated with an added f projector that was set by agreement with VASP.", "The gap in r²SCAN is typically 20 to 30% too narrow, by our tests.", "The ground state's values with spin–orbit coupling are our DFT code's without it, plus the changes that VASP finds in r²SCAN, since our DFT code can't add it with our PAW files that hold 4f electrons in the core."], "caution": "Some of these results are doubtful; see the notes after them.", "structure": {"cell": {"a": 11.498, "b": 7.657, "c": 7.207}, "sites": [["Er", "8d", 0.1793, 0.003, 0.0191], ["Hf", "4c", 0.4951, 0.25, 0.0757], ["S", "4c", 0.2078, 0.25, 0.3081], ["S", "4c", 0.3193, 0.25, 0.8299], ["S", "4c", 0.497, 0.25, 0.4485], ["S", "8d", 0.0956, 0.036, 0.6598]], "relaxed_in": "r²SCAN", "starting_structure": "a calculated one from the Materials Project"}, "values": {"electronic_permittivity": null, "refractive_index": null, "principal_refractive_indices": null, "birefringence": null, "reflectance_below_the_gap": null, "electronic_polarisability_Å3_per_formula_unit": null, "electronic_permittivity_tensor": null, "born_charges_e": null}, "ground_state": {"method": "r²SCAN", "program": "our DFT code", "energy_above_hull_meV_per_atom": 25, "magnetic_order_without_4f_moments": "none"}, "notes_on_the_results": {"notes": ["The numbers that follow are only as calculated, and are too unsure to count as results. The response to a field didn't converge with the k-points of our usual mesh, and a run on a finer one gave no result.", "Electronic permittivity ε∞, with the ions held: 7.23 along a, 7.40 along b and 7.17 along c, with a mean of 7.27. Well below the gap and above the vibrations, the mean gives a refractive index of 2.696, and the birefringence is 0.042.", "Born charges in e, as means over directions: Er +3.88, Hf +4.63 (principal values +3.87, +4.67 and +5.34), S1 −2.51, S2 −2.54 (principal values −2.81, −2.61 and −2.20), S3 −2.49 (principal values −2.84, −2.49 and −2.14), S4 −2.42 (principal values −2.89, −2.58 and −1.80)."]}, "run_times": {"this_property": ["Our DFT code, HSE06 single point (32 atoms, 8 k-points): 3.8 min on 16 vCPUs (Intel Xeon).", "Our DFT code, HSE06 DFPT permittivity and Born charges with their ground state (32 atoms, 8 k-points): 16 min on 32 vCPUs (AMD EPYC).", "Our DFT code, r²SCAN DFPT permittivity and Born charges with their ground state, 2 runs (32 atoms): 3.2 min (8 k-points) and 6.5 min (24 k-points, 144-point k-mesh for the field's response in a reduced basis) on 16 vCPUs.", "Our DFT code, HSE06 DFPT permittivity and Born charges with their ground state, unfinished (32 atoms, 32 k-points): 10 h on 32 vCPUs (AMD EPYC).", "Together these used 332 vCPU-hours."]}}